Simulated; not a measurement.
{"formula": "Rb3Nb3O6(BO3)2", "space_group": "P31m", "property": "spin–orbit splittings at the band edges", "method": {"name": "r²SCAN with spin–orbit coupling", "program": "dft", "known_error": "In our tests on 11 semiconductors with no atom heavier than tellurium, r²SCAN's split-off energies were typically 5% under the measured ones (in Carrier and Wei, arXiv:cond-mat/0403409), while its gaps are usually too narrow, and its spin splittings have had only one test against measurement (Sakano et al., arXiv:1205.3005)."}, "notes": ["The bands, and so the gap, were made self-consistent with spin–orbit coupling, with no atom moved.", "The remaining notes are on the crystal's structure and ground state.", "In a wide-gap oxide of Ti, V, Nb, Ta, Mo or W, the gap in r²SCAN is typically 0 to 15% below the measured edge of absorption, by our tests."], "values": {"r²SCAN_gap_without_the_coupling_eV": 3.06, "r²SCAN_gap_with_the_coupling_eV": 3.05, "valence_top_at": "A", "conduction_bottom_at": "Γ", "valence_spin_splitting_meV": 0, "valence_spin_splitting_coefficient_α_eV_Å": "under 0.05", "conduction_spin_splitting_meV": 0, "conduction_spin_splitting_coefficient_α_eV_Å": 0.06}, "structure": {"cell": {"a": 8.85, "c": 4.02}, "sites": [["Rb", "3c", 0.404, 0, 0], ["Nb", "3c", 0.7549, 0, 0.4731], ["B", "2b", "1/3", "2/3", 0.5148], ["O", "3c", 0.1752, 0, 0.5109], ["O", "3c", 0.7404, 0, 0.0186], ["O", "6d", 0.1916, 0.6907, 0.5153]], "relaxed_in": "r²SCAN", "starting_structure": "a guess, made by putting other elements into another crystal's structure, and relaxing or resizing it with learned potentials"}, "ground_state": {"method": "r²SCAN", "program": "dft", "energy_above_hull_meV_per_atom": 0, "magnetic_order": "none"}, "notes_on_the_results": {"notes": ["Without the coupling, the valence edge at A has three levels within 61 meV. With it, the second pair of levels there lies 55 meV lower than the first, and the third 66 meV lower. The closest fit to one threefold level has a split-off energy of 14 meV. That doesn't count as a value, since unrelated levels can fit so small an energy by chance.", "Without the coupling, the conduction edge isn't a threefold level that lies clear of the other bands, so it gets no split-off energy.", "Spins at the valence edge: the band's two branches lie within 1 meV of each other. Near A they have no splitting that is linear in k, or one with a coefficient under 0.05 eV Å.", "Spins at the conduction edge: the band's two branches lie within 1 meV of each other. Near Γ they part by 2αk, with a linear coefficient α of 0.06 eV Å across [0 0 1] and next to nothing along it. The spins circle round the point at right angles to k, in Rashba's pattern. Their component along any one axis makes up at most 50% of their squared length, with each direction of k weighted by its splitting squared. Rashba's pattern makes up 100% of the spins' squared length, with the same weights."]}, "run_times": {"this_property": ["r²SCAN+SOC single point with band energies (20 atoms, 54 k-points, with a search for the band edges over many further k-points): 59 s on 16 vCPUs (Intel Xeon)."]}}